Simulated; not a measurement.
{"formula": "SrNiH4", "space_group": "Cmcm", "property": "magnetic ground state among collinear orders", "method": {"name": "r²SCAN", "program": "dft", "known_error": "On metals of V to Ni other than oxides and halides in our tests, it told rightly whether a magnet has a net moment or is an antiferromagnet in 82 of 96, made strong magnets' net moments 14% too large on average, and gave moments to 13 of 22 that have no magnetic order. Its competing phases and elements may have used any of our builds. Put on one zero, their energies agreed within 0.13 meV per atom in nine of ten, but about one magnetic run in fifty ended in another state."}, "notes": ["The moments are spins alone, and a site's is that within a sphere whose radius is about 0.4 of its atom's shortest bond.", "Plain r²SCAN's moments in the antiferromagnetic metals that we tested were about right where the measured ones are large, but 1 to 2 μB too high where those are about 2 μB or less. Plain r²SCAN also gives moments, small or large, to many metals that have no magnetic order."], "caution": "Some of these results are doubtful; see the notes after them.", "values": {"magnetic_order": "antiferromagnetic", "kind_of_order_is_decided_in_this_method": true, "net_moment_μB_per_formula_unit": 0.0, "site_moments_μB": {"Ni": [0.86, -0.86]}, "list_of_orders": [{"order": "the ground state's order (spins opposed in all of the Ni–Ni pairs at 3.35 Å, all at 3.79 Å, none at 5.02 Å, 1/4 at 5.05 Å and half at 6.45 Å)", "energy_meV_per_magnetic_atom": -67}, {"order": "spins opposed in half of the Ni–Ni pairs at 3.35 Å, all at 3.79 Å, all at 5.02 Å, half at 5.05 Å and half at 6.45 Å", "energy_meV_per_magnetic_atom": -23}, {"order": "spins opposed in none of the Ni–Ni pairs at 3.35 Å, none at 3.79 Å, none at 5.02 Å, half at 5.05 Å and all at 6.45 Å (0.5 μB on Ni)", "energy_meV_per_magnetic_atom": -6.0}, {"order": "spins opposed in none of the Ni–Ni pairs at 3.35 Å, all at 3.79 Å, none at 5.02 Å, 3/4 at 5.05 Å and half at 6.45 Å (0.5 μB on Ni)", "energy_meV_per_magnetic_atom": -0.3}, {"order": "parallel spins (0.5 μB on Ni)", "energy_meV_per_magnetic_atom": 0}]}, "structure": {"cell": {"a": 3.686, "b": 12.382, "c": 5.133}, "sites": [["Sr", "4c", 0, 0.3658, 0.25], ["Ni", "4c", 0, 0.0913, 0.25], ["H", "4a", 0, 0, 0], ["H", "4c", 0, 0.5858, 0.25], ["H", "8f", 0, 0.1821, 0.0303]], "relaxed_in": "r²SCAN", "starting_structure": "a calculated one from the Alexandria database"}, "ground_state": {"method": "r²SCAN", "program": "dft", "energy_above_hull_meV_per_atom": 12}, "notes_on_the_results": {"notes": ["By their coarse meshes of k-points, the list's energies can be several meV off.", "Spins are opposed in all of the Ni–Ni pairs at 3.42 Å and in all at 3.69 Å. The spins form alternating (112) layers, 2.1 Å apart.", "This is the lowest state found from ten collinear starts. The list's distances and energies, per Ni, are from rougher runs with fewer k-points, on the structure relaxed from parallel spins. With the two compared states relaxed and with the full k-points, this state lies 107 meV per Ni below parallel spins. The list leaves out further states, from +0.8 up.", "The ground state's bands, in r²SCAN, touch or overlap only slightly, and that functional can close a real gap."]}}